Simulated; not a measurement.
{"formula": "SrAg4Sb2", "space_group": "R-3m", "property": "dilute substitutional solute", "of": {"solute": "Co"}, "method": {"name": "r²SCAN supercell, relaxed in a fixed cell and corrected for its strain", "program": "dft", "known_error": "In pure non-magnetic metals, plain r²SCAN missed 22 measured heats of solution by 0.13 eV on average and up to 0.5, 32 changes of volume by 0.6 Å³ and up to 3.8, with transition metals' the worst, and 18 bindings with a vacancy by 0.07 eV and up to 0.2, and all three heats at saturation were 0.3 to 0.7 eV too high; no compound was checked."}, "notes": ["One atom of Co took the place of one of Ag or Sr or Sb in a supercell of 56 atoms that repeats every 9.5 Å, and the atoms were relaxed in the fixed cell. Each of four unlike sites was calculated.", "An element's sites are numbered in the order in which the structure lists them.", "The values leave out spin–orbit coupling."], "caution": "Some of these results are doubtful; see the notes after them.", "structure": {"cell": {"a": 4.747, "c": 25.348}, "sites": [["Sr", "3a", 0, 0, 0], ["Ag", "6c", 0, 0, 0.1431], ["Ag", "6c", 0, 0, 0.4359], ["Sb", "6c", 0, 0, 0.2548]], "relaxed_in": "r²SCAN", "starting_structure": "a measured one from the Crystallography Open Database"}, "values": {"replaces": "Ag", "site": ["Ag", "6c", 0, 0, 0.4359], "heat_of_solution_from_its_element_eV": 0.93, "chemical_potential_of_the_replaced_atom_for_that_heat_from_its_element_eV": 0.0, "heat_of_solution_at_saturation_eV": 1.5, "change_of_volume_Å3_per_solute_atom": -6.9, "solute_moment_μB": 1.8}, "ground_state": {"method": "r²SCAN", "program": "dft", "energy_above_hull_meV_per_atom": 14, "magnetic_order": "none"}, "notes_on_the_results": {"notes": ["Those differ slightly, which adds to the error of any difference between the runs, and can by itself fail a check.", "Its heat of solution on Ag2 is 0.93 eV, counted from ferromagnetic fcc Co (space group Fm-3m, lower in r²SCAN than its usual form). That is for the growth of the host that favours the solute most, with a chemical potential, counted from the element at 0 K, of 0.00 eV for Ag, in equilibrium with elemental Ag. The heat would be 0.99 eV on Ag1, 1.72 eV on Sr and 2.81 eV on Sb, in the growth that favours each. At saturation the heat on Ag2 is 1.50 eV, with chemical potentials, counted from the elements at 0 K, of −0.57 eV for Co and 0.00 eV for Ag, in equilibrium with elemental Ag, elemental Sb and solid CoSb₃ from the Materials Project. The higher the heat at saturation, the less dissolves. r²SCAN puts the magnetic metal Co too low in energy beside many of its compounds, so a heat that is counted from it may be some tenths of an eV too high, above all where the solute loses its moment.", "With the Co on Ag2, relaxing moves the nearest atoms: 3 Sb by between 0.19 Å inwards and 0.02 Å outwards; 4 Ag by between 0.22 Å inwards and 0.08 Å outwards. The Co ends 0.18 Å off the site, and as nearest neighbours has 3 Sb at 2.67 Å and 4 Ag at 2.88 to 3.18 Å. By the cell's stress and the host's bulk modulus, each atom of Co would shrink the crystal by 6.9 Å³, or 29% of a mean atom's volume. The solute is set against the supercell relaxed without it, which lies 0.04 eV under the undistorted crystal. The Co has a moment of 1.83 μB. A real solute's may fluctuate or be screened, which this calculation can't show, and its size and heat depend on it. The cell has a net moment of 1.93 μB, along the solute's.", "On Ag1 the Co would change the volume by −3.3 Å³, has a moment of 1.91 μB, and has 4 Sb at 2.62 to 3.75 Å and 8 Ag at 2.80 to 3.33 Å. On Sr it would change the volume by −5.6 Å³, ends 1.66 Å off the site, has a moment of 1.91 μB, and has 3 Sb at 2.62 to 2.66 Å and 1 Ag at 2.72 Å. On Sb it would change the volume by −9.8 Å³, has a moment of 2.00 μB, and has 7 Ag at 2.61 to 2.78 Å.", "No site between the atoms was calculated. Each cell was relaxed again after the Co had been pushed 0.3 Å off its place, so that no symmetry could hold it. That lowered the cell's energy by 0.04 eV for the lone Co on Ag2, 0.15 eV for the lone Co on Ag1, 0.83 eV for the lone Co on Sr and 0.81 eV for the lone Co on Sb, and the results above are for those forms. A lower form may still have been missed. Zero-point motion and the entropy of vibrations are left out."]}, "run_times": {"this_property": ["Choice of a supercell: 3 s on 16 vCPUs (AMD EPYC).", "r²SCAN single point, 3 runs (7 atoms, 864 k-points): 22 to 35 s each on 4 vCPUs, summing to 91 s.", "r²SCAN single point, 19 runs (56 atoms): from 57 s (16 k-points, spin-polarised) to 24 min (108 k-points, spin-polarised) on 16 vCPUs, summing to 2.0 h.", "r²SCAN relaxation in a fixed cell, 19 runs (56 atoms, 16 k-points): from 20 s (5 steps) to 16 min (spin-polarised, 9 steps) on 16 vCPUs, summing to 64 min.", "r²SCAN relaxation in a fixed cell (56 atoms, 16 k-points, spin-polarised, 6 steps): 25 min on 16 vCPUs (Intel Xeon).", "r²SCAN single point (56 atoms, 108 k-points, spin-polarised): 42 min on 16 vCPUs (Intel Xeon).", "Together these used 67 vCPU-hours.", "Its runs, timed or not, include those on the perfect crystal, but not any shared ones behind its elements' energies and its competing phases."]}}